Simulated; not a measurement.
{"formula": "MgGaAl4", "space_group": "Cmmm", "property": "Bader charges", "method": {"name": "r²SCAN, with Bader's analysis of the density", "program": "our DFT code", "known_error": "In our tests on over 100 crystals, our DFT code's and VASP's mean charges of an element differed by 0.01 e in the median, and by about 0.3 e at most, in perchlorates, where our DFT code's match a calculation with all the electrons."}, "notes": ["A Bader charge is not an oxidation state: in a salt it's usually smaller, and in an alloy it also counts how the atoms share the space.", "Our own script averages the atoms' charges, and gives any maximum of the density on a bond between two like atoms of a non-metal or metalloid to those atoms.", "Electrons between the atoms, as in an electride, count as an atom's unless the density has a maximum there."], "values": {"mean_charges_e": {"Mg": 1.56, "Ga": -1.1, "Al": -0.12}, "mean_basin_volumes_Å3": {"Mg": 5.9, "Ga": 23.8, "Al": 17.9}}, "structure": {"cell": {"a": 3.958, "b": 12.561, "c": 4.074}, "sites": [["Mg", "2a", 0, 0, 0], ["Ga", "2c", 0.5, 0, 0.5], ["Al", "4i", 0, 0.3292, 0], ["Al", "4j", 0, 0.1699, 0.5]], "relaxed_in": "r²SCAN", "starting_structure": "a calculated one from the Alexandria database"}, "ground_state": {"method": "r²SCAN", "program": "our DFT code", "energy_above_hull_meV_per_atom": 68, "magnetic_order": "none"}, "run_times": {"this_property": ["Our DFT code, r²SCAN single point with Bader charges (6 atoms, 864 k-points): 14 s on 4 vCPUs (AMD EPYC)."]}}